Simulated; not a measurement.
{"formula": "GdPdP", "space_group": "P6_3/mmc", "property": "magnetic ground state among collinear orders", "method": {"name": "r²SCAN", "program": "dft", "known_error": "On compounds whose moments are Gd's in our tests, it told rightly whether a magnet has a net moment or is an antiferromagnet in 74 of 88, and gave a net moment to 14 of the 68 antiferromagnets."}, "notes": ["The moments are spins alone, and a site's is that within a sphere whose radius is about 0.4 of its atom's shortest bond.", "The polarisation is averaged over about 0.1 eV.", "r²SCAN can choose the wrong magnetic order in a metal."], "caution": "Some of these results are doubtful; see the notes after them.", "values": {"magnetic_order": "ferromagnetic", "kind_of_order_is_decided_in_this_method": true, "net_moment_μB_per_formula_unit": 7.09, "magnetisation_T": 1.43, "site_moments_μB": {"Gd": 7.06, "Pd": -0.04, "P": -0.06}, "spin_polarisation_at_fermi_level_percent": 68, "list_of_orders": [{"order": "parallel spins", "energy_meV_per_magnetic_atom": 0}, {"order": "spins opposed in half of the Gd–Gd pairs at 3.83 Å and none at 4.17 Å", "energy_meV_per_magnetic_atom": 6.3}, {"order": "spins opposed in half of the Gd–Gd pairs at 3.83 Å and 1/3 at 4.17 Å", "energy_meV_per_magnetic_atom": 9.6}, {"order": "spins opposed in all of the Gd–Gd pairs at 3.83 Å and none at 4.17 Å", "energy_meV_per_magnetic_atom": 11.9}]}, "structure": {"cell": {"a": 4.165, "c": 7.668}, "sites": [["Gd", "2a", 0, 0, 0], ["Pd", "2c", "1/3", "2/3", 0.25], ["P", "2d", "1/3", "2/3", 0.75]], "relaxed_in": "r²SCAN", "starting_structure": "a calculated one from the Materials Project"}, "ground_state": {"method": "r²SCAN", "program": "dft", "energy_above_hull_meV_per_atom": 0}, "notes_on_the_results": {"notes": ["By their coarse meshes of k-points, the list's energies can be several meV off.", "Learned potentials relaxed some other structures of this formula and put them higher, and DFT didn't calculate them, so one may still be lower.", "This is the lowest state found from eight collinear starts. The list's distances and energies, per Gd, are from rougher runs with fewer k-points, on the structure relaxed from parallel spins. With the two compared states relaxed and with the full k-points, the best other state of short period lies 8.1 meV per Gd higher. An order that turns over less often, as with two layers up and two down, lies closer to parallel spins, at +4.8 meV per Gd with the full k-points, but isn't counted as the best other state. The list leaves out further states, from +12.0 up."]}}